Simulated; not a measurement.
{"formula": "Li2O2", "space_group": "Pnma", "property": "Seebeck coefficient against doping and temperature", "of": {"carriers": "electrons"}, "method": {"name": "Boltzmann equation at a constant relaxation time, on HSE06's bands with spin–orbit coupling, as our own script fitted them to its levels and r²SCAN's", "program": "The DFT code and BoltzTraP2 26.3.1", "known_error": "In our only tests with gaps over 1 eV in r²SCAN, on three oxides and TiCoSb, whose gaps reach 2.2 eV, it fell short of all 14 measured coefficients, typically by a third."}, "notes": ["BoltzTraP2 interpolated the bands from 482 k-points that symmetry leaves distinct, and misses further points near the edges by about 1 meV.", "Each mass is that of one parabolic band with as many electrons and the same conductivity or Seebeck coefficient.", "While one sign of carrier conducts, the coefficient depends on how the relaxation time changes with energy, and not on its length. The second set of values has scattering in proportion to the density of states, which in doped crystals missed measurements by more, nearly always falling short, and sometimes had the wrong sign.", "Doping only moves the Fermi level in the static crystal's bands, which is crude at 10²¹ per cm³. Phonon drag and polarons are left out, and whether the crystal can be so doped or so heated isn't calculated.", "The remaining notes are on the crystal's structure and ground state.", "The gap in r²SCAN is typically 20 to 30% too narrow, by our tests."], "caution": "Some of these results are doubtful; see the notes after them.", "values": {"net_doping_per_cm3": [1e+18, 1e+19, 1e+20, 1e+21], "seebeck_coefficient_microvolt_per_K": {"300 K": [-728, -529, -331, -139], "600 K": [-795, -597, -398, -203], "900 K": [-832, -634, -435, -238]}, "seebeck_coefficient_with_scattering_by_density_of_states_microvolt_per_K": {"300 K": [-709, -511, -314, -128], "600 K": [-782, -584, -386, -193], "900 K": [-833, -635, -437, -243]}, "seebeck_coefficient_by_axis_microvolt_per_K": {"a": {"300 K": [-714, -516, -318, -122], "600 K": [-762, -563, -365, -164], "900 K": [-782, -584, -385, -183]}, "b": {"300 K": [-728, -530, -332, -139], "600 K": [-796, -597, -399, -203], "900 K": [-833, -634, -436, -239]}, "c": {"300 K": [-629, -431, -233, -54], "600 K": [-704, -505, -307, -118], "900 K": [-745, -546, -348, -154]}}, "conductivity_over_relaxation_time_1e18_per_ohm_m_s": {"300 K": [0.037, 0.37, 3.7, 37], "600 K": [0.036, 0.36, 3.6, 36], "900 K": [0.036, 0.36, 3.6, 36]}, "conductivity_over_relaxation_time_by_axis_1e18_per_ohm_m_s": {"a": {"300 K": [0.0022, 0.022, 0.22, 2.0], "600 K": [0.0018, 0.018, 0.18, 1.7], "900 K": [0.0015, 0.015, 0.15, 1.3]}, "b": {"300 K": [0.11, 1.1, 11, 110], "600 K": [0.11, 1.1, 11, 110], "900 K": [0.11, 1.1, 11, 110]}, "c": {"300 K": [0.00013, 0.0013, 0.012, 0.057], "600 K": [6e-05, 0.0006, 0.0058, 0.041], "900 K": [3.9e-05, 0.00039, 0.0038, 0.031]}}, "fermi_level_above_the_conduction_band_bottom_eV": {"300 K": [-0.16, -0.1, -0.04, 0.04], "600 K": [-0.36, -0.24, -0.12, 0.01], "900 K": [-0.58, -0.4, -0.22, -0.03]}, "conductivity_mass_in_electron_masses": {"300 K": [0.76, 0.76, 0.77, 0.77], "600 K": [0.78, 0.78, 0.78, 0.78], "900 K": [0.79, 0.79, 0.79, 0.79]}, "seebeck_mass_in_electron_masses": {"300 K": [6.1, 6.1, 6.1, 5.5], "600 K": [5.2, 5.2, 5.1, 4.9], "900 K": [4.6, 4.6, 4.6, 4.4]}, "highest_power_factor_over_relaxation_time_1e10_W_per_m_K2_s": {"300 K": 72, "600 K": 150, "900 K": 200}, "doping_at_that_power_factor_per_cm3": {"300 K": 7e+20, "600 K": 1e+21, "900 K": 1e+21}, "seebeck_coefficient_at_that_power_factor_microvolt_per_K": {"300 K": -163, "600 K": -203, "900 K": -238}, "gap_of_these_bands_eV": 4.29}, "structure": {"cell": {"a": 5.306, "b": 3.955, "c": 6.134}, "sites": [["Li", "4c", 0.0693, 0.25, 0.1373], ["Li", "4c", 0.0981, 0.25, 0.6104], ["O", "8d", 0.2489, 0.5588, 0.3765]], "relaxed_in": "r²SCAN", "starting_structure": "a calculated one from the Alexandria database"}, "ground_state": {"method": "r²SCAN", "program": "dft", "energy_above_hull_meV_per_atom": 15, "magnetic_order": "none"}, "notes_on_the_results": {"notes": ["The bands are r²SCAN's, corrected by a fit to HSE06's own levels at 50 k-points. Near the edges the fit misses a point that is left out of it by about 1 meV, on average.", "The bands have a gap of 4.29 eV, against a gap of 2.67 eV in r²SCAN with spin–orbit coupling.", "Within 0.3 eV of their bottom, the conduction bands have minima at the zone-boundary point k = (0, 0.5, 0) (one valley, shared by 2 bands) and at the zone-boundary point k = (0.5, 0.5, 0) (one valley, shared by 2 bands, 0.10 eV higher). Here k is in the reciprocal axes of the conventional cell. Valleys with a barrier of under 15 meV between them count as one.", "The values without an axis are for grains of all orientations side by side. It can conduct under 5% as well along a and along c as it does at best, so the coefficient there is of little use.", "The highest power factor is sought among the dopings of 10¹⁷ to 10²¹ per cm³ that give the coefficient the carriers' own sign, and leave the Fermi level within 0.5 eV of the gap. At 600 and 900 K it is still rising at one of those limits.", "The remaining notes are on the crystal's structure and ground state.", "The crystal lies 15 meV per atom above another structure of this formula, one from the Materials Project in space group P6_3/mmc."]}, "run_times": {"this_property": ["r²SCAN+SOC single point with band energies, 7 runs (16 atoms, 72 k-points): from 4 s (bands at 8 k-points) to 16 s (bands at 107 k-points) on 16 vCPUs (AMD EPYC), summing to 80 s.", "Gaussian-process model of a hybrid's correction to the bands, 3 runs: 2 s each on 4 vCPUs (AMD EPYC), summing to 6 s.", "HSE06+SOC single point with band energies, 2 runs (16 atoms, 54 k-points, light settings): 50 s (bands at 19 k-points) and 55 s (bands at 15 k-points) on 16 vCPUs (AMD EPYC).", "BoltzTraP2, band interpolation and Boltzmann transport (16 atoms, 10 bands, 482 irreducible k-points): 6 s on 4 vCPUs (AMD EPYC).", "BoltzTraP2, band interpolation and search for valleys (16 atoms, 10 bands, 482 irreducible k-points): 4 s on 4 vCPUs (AMD EPYC).", "Together these used 50 vCPU-minutes."]}}